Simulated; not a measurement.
{"formula": "Cr4GeSiC2", "space_group": "P-6m2", "property": "electric field gradients and quadrupole couplings", "method": {"name": "r²SCAN", "program": "dft", "known_error": "In our tests on 74 crystals, none a known magnet or with a U, 83 quadrupole couplings lay typically 10% from the measured ones, but small ones can be far off, and in four salts with nearly degenerate d orbitals Fe's Mössbauer splittings were mostly 1.6 to 3 times too large."}, "notes": ["The gradients are for atoms at rest. Vzz is the tensor's principal value of largest size. A coupling is the size of eQVzz/h, for the isotope's tabulated quadrupole moment Q (Stone, IAEA, INDC(NDS)-0833, 2021). A site's number counts its element's sites in the structure's order.", "The gradients are those of the magnetic state, whose order, uneven filling of the orbitals or slight distortion can give a site a gradient or an asymmetry that the structure's symmetry forbids. Where it makes a site's atoms differ, the largest is given. An NQR line leaves out the hyperfine field of that order, which would split it.", "The remaining notes are on the crystal's structure and ground state.", "r²SCAN puts the magnetic metals Cr, Fe and Co too low in energy beside many of their compounds, so one that has been made can seem unstable, most of all where that element is among its competing phases.", "r²SCAN can give a metal moments that are too large, or that the real one lacks, and can choose the wrong order."], "caution": "Some of these results are doubtful; see the notes after them.", "structure": {"cell": {"a": 2.96, "c": 11.92}, "sites": [["Cr", "2g", 0, 0, 0.3435], ["Cr", "2h", "1/3", "2/3", 0.1666], ["Ge", "1a", 0, 0, 0], ["Si", "1d", "1/3", "2/3", 0.5], ["C", "2i", "2/3", "1/3", 0.256]], "relaxed_in": "r²SCAN", "starting_structure": "a calculated one from the Open Quantum Materials Database"}, "values": {"sites": {"Cr1": {"Vzz_1e21_V_per_m2": -0.72, "asymmetry": 0.0, "Vzz_axis": "along c", "isotope": "53Cr", "quadrupole_coupling_size_MHz": 2.62, "highest_NQR_line_MHz": 1.31}, "Cr2": {"Vzz_1e21_V_per_m2": 1.77, "asymmetry": 0.0, "Vzz_axis": "along c", "isotope": "53Cr", "quadrupole_coupling_size_MHz": 6.41, "highest_NQR_line_MHz": 3.21}, "Ge": {"Vzz_1e21_V_per_m2": -20.2, "asymmetry": 0.0, "isotope": "73Ge", "quadrupole_coupling_size_MHz": 95.6, "highest_NQR_line_MHz": 15.9}, "Si": {"Vzz_1e21_V_per_m2": -7.35, "asymmetry": 0.0}, "C": {"Vzz_1e21_V_per_m2": 0.3, "asymmetry": 0.0}}}, "ground_state": {"method": "r²SCAN", "program": "dft", "energy_above_hull_meV_per_atom": 45, "magnetic_order": "ferrimagnetic"}, "notes_on_the_results": {"notes": ["By Löwdin's projections, Cr1's d orbitals hold 5.14 electrons, and dxy + dx²−y² − (dxz + dyz)/2 − dz² is −0.05, with z along the axis of Vzz; Cr2's d orbitals hold 5.05 electrons, and dxy + dx²−y² − (dxz + dyz)/2 − dz² is +0.08, with z along the axis of Vzz. These counts move charge from anions to cations, so they compare only between sites with like neighbours, and to about 0.03 electron. A positive imbalance makes Vzz more positive, but uneven p orbitals, which aren't counted, often outweigh it.", "At Ge, Si and C, a coarser mesh of k-points may change the gradient by up to a quarter, or by 0.04 × 10²¹ V/m² where it is small."]}, "run_times": {"this_property": ["r²SCAN single point with electric field gradients, 2 runs (8 atoms, spin-polarised): 52 s (2,646 k-points) and 80 s (5,488 k-points) on 16 vCPUs (Intel Xeon).", "r²SCAN single point (8 atoms, 1,445 k-points, spin-polarised): 2.1 min on 4 vCPUs (Intel Xeon).", "Together these used 44 vCPU-minutes."]}}